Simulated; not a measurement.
{"formula": "KCoF3", "space_group": "Pm-3m", "property": "the elastic constants, and the bulk, shear and Young's moduli", "method": {"name": "small strains, starting from the crystal as relaxed in vdW-DF2", "program": "VASP 6.6.1", "run_in": "vdW-DF2", "as_run": ["VASP strained the relaxed crystal, in vdW-DF2."], "in_general": "The cell is strained slightly along each independent direction, its atoms are relaxed, and the elastic constants are read from the stresses, in the ground state's own method and magnetic order. The moduli are Hill's means for a dense polycrystal at 0 K. They say how a perfect crystal gives at first, and nothing of when it yields or breaks. Our DFT code, VASP or ABINIT gives the forces and stresses, and our own scripts fit the constants to them. Outside our DFT code they also relax the atoms, and they correct VASP's stress for its cutoff."}, "notes": ["VASP strained the relaxed crystal, in vdW-DF2."], "structure": {"cell": {"a": 4.155}, "sites": [["K", "1a", 0, 0, 0], ["Co", "1b", 0.5, 0.5, 0.5], ["F", "3c", 0, 0.5, 0.5]], "relaxed_in": "vdW-DF2", "starting_structure": "a measured one from the Crystallography Open Database"}, "values": {"bulk_modulus_in_GPa": null, "shear_modulus_in_GPa": null, "Young's_modulus_in_GPa": null}, "notes_on_the_results": {"notes": ["Stiffness: no result. This state's structure is not its own minimum, so it has no elastic constants."]}}